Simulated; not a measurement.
{"formula": "Gd2VO4(AsO4)", "space_group": "I-4m2", "property": "orbital make-up of the electronic states", "method": {"name": "r²SCAN, with Löwdin's projections of the states", "program": "our DFT code", "known_error": "In our tests on 61 crystals, our DFT code and VASP agreed within 0.05 eV on a centre and 1 point on a share nine times in ten, but another choice of orbitals often changes a share by 10 to 60% of itself, and typically moves a centre by 0.1 eV, or by 0.3 for an early metal's d and 0.7 for a metal's p."}, "notes": ["Our DFT code projects the states on free atoms' orbitals, made orthogonal by Löwdin's method, and our own script averages over energy, so counts and shares are approximate.", "A shell's centre is the mean energy of the middle 80% of its filled states, over all its element's atoms, and its marks are the means around their 10% and 90% points. Its count includes its share of the bonds, so a formally empty shell has one too.", "What a shell has below the lowest energy that is counted, as in the 2s bands of N, O and F, is left out, so its count can be short.", "r²SCAN puts Gd's filled 4f states about 3 eV too high, and its empty ones too low.", "Energies are from the valence-band top, and states are counted down to −12 eV, or −17 for As 4s. A shell may have gaps between its marks, so its centre is a mean and needn't be a level. Weight in a distant band can pull a mark far out, and the centre too.", "The shares of the highest filled and the lowest empty state are means over any states that are degenerate with them. Those within 0.3 eV can differ, since a flatter band nearby can outweigh that state.", "The rest of the states lies in shells that aren't named, such as most elements' outer s, or in no orbital, as between the atoms. Most metals' empty p shells aren't projected on, so their neighbours' counts and shares take in part of that weight.", "The d shell of Gd is wide enough to take in part of the neighbours' states, so its weight in the filled states can be too high.", "These states are calculated without spin–orbit coupling, which would split Gd 4f.", "The remaining notes are on the crystal's structure and ground state.", "In a wide-gap oxide of Ti, V, Nb, Ta, Mo or W, the gap in r²SCAN is typically 0 to 15% below the measured edge of absorption, by our tests.", "r²SCAN can choose the wrong magnetic order, or give one to a crystal that really has none."], "caution": "The crystal's structure or ground state is in some doubt; see the notes after the results.", "structure": {"cell": {"a": 7.185, "c": 6.351}, "sites": [["Gd", "2a", 0, 0, 0], ["Gd", "2c", 0, 0.5, 0.25], ["V", "2b", 0, 0, 0.5], ["As", "2d", 0, 0.5, 0.75], ["O", "8i", 0.1822, 0, 0.6726], ["O", "8i", 0.32, 0, 0.079]], "relaxed_in": "r²SCAN", "starting_structure": "a calculated one, made by putting other elements into a structure from the Materials Project or the Crystallography Open Database and relaxing it with the learned potential PET-OMat"}, "values": {"filled_shells": {"Gd 5d": {"electrons_per_atom": 1.1, "centre_eV": -2.51, "lower_mark_eV": -4.6, "upper_mark_eV": -0.9}, "Gd 4f": {"electrons_per_atom": 7.1, "centre_eV": -1.86, "lower_mark_eV": -2.3, "upper_mark_eV": -1.2}, "V 3d": {"electrons_per_atom": 2.9, "centre_eV": -2.93, "lower_mark_eV": -3.6, "upper_mark_eV": -1.7}, "As 4s": {"electrons_per_atom": 0.5, "centre_eV": -7.85, "lower_mark_eV": -8.0, "upper_mark_eV": -7.2}, "As 4p": {"electrons_per_atom": 1.2, "centre_eV": -4.37, "lower_mark_eV": -4.9, "upper_mark_eV": -2.9}, "O 2p": {"electrons_per_atom": 4.9, "centre_eV": -1.86, "lower_mark_eV": -4.2, "upper_mark_eV": -0.4}}, "shares_within_0.3_eV_of_the_valence_band_top_percent": {"O 2p": 95, "Gd 4f": 3, "Gd 5d": 1, "the rest": 1}, "shares_within_0.3_eV_of_the_conduction_band_bottom_percent": {"V 3d": 66, "O 2p": 21, "Gd 5d": 7, "Gd 4f": 3, "the rest": 2}, "shares_of_the_highest_filled_state_percent": {"O 2p": 99, "the rest": 1}, "shares_of_the_lowest_empty_state_percent": {"V 3d": 66, "O 2p": 18, "Gd 5d": 15, "the rest": 1}}, "ground_state": {"method": "r²SCAN", "program": "our DFT code", "energy_above_hull_meV_per_atom": 0, "magnetic_order": "ferrimagnetic", "kind_of_order_is_decided_in_this_method": false}, "notes_on_the_results": {"notes": ["The remaining notes are on the crystal's structure and ground state.", "The magnetic order is undecided, since the lowest states are too close to rank with confidence. Its opposed Gd moments are equal, as in an antiferromagnet, and it counts as ferrimagnetic only because no symmetry relates their sites."]}, "run_times": {"this_property": ["Our DFT code, r²SCAN single point with density of states (12 atoms, 6×6×6 k-mesh, 12×12×12 k-mesh for the density of states, spin-polarised): 71 s on 16 vCPUs (Intel Xeon)."]}}